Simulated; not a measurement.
{"formula": "BaAu6Ge4", "space_group": "P1", "property": "Mössbauer parameters", "of": {"nucleus": "197Au"}, "method": {"name": "r²SCAN", "program": "dft", "known_error": "Those of linear gold(I) were 11 to 38% too small, and those of square-planar gold(III) up to 1.9 mm/s off, most of all where the measured one is near zero."}, "notes": ["Spin–orbit coupling is left out, which can move the gradients at and beside Au. In our tests it moved some heavy elements' by next to nothing, and Bi's in Bi₂Se₃ by over half.", "Where the asymmetry is near 1, the signs and Vzz's axis say little.", "The line was fitted to shifts from −1.47 to +2.45 mm/s, so one outside that range may be further off."], "caution": "The crystal's structure or ground state is in some doubt; see the notes after the results.", "values": {"sites": {"Au1": {"isomer_shift_mm_per_s": null, "quadrupole_splitting_mm_per_s": -1.47, "Vzz_1e21_V_per_m2": -13.1, "asymmetry": 0.61, "Vzz_axis": "at 83° to its shortest bond (to Ge)"}, "Au2": {"isomer_shift_mm_per_s": null, "quadrupole_splitting_mm_per_s": 2.42, "Vzz_1e21_V_per_m2": 22.6, "asymmetry": 0.23, "Vzz_axis": "at 78° to its shortest bond (to Ge)"}, "Au3": {"isomer_shift_mm_per_s": null, "quadrupole_splitting_mm_per_s": 2.54, "Vzz_1e21_V_per_m2": 21.7, "asymmetry": 0.82, "Vzz_axis": "at 80° to its shortest bond (to Ge)"}, "Au4": {"isomer_shift_mm_per_s": null, "quadrupole_splitting_mm_per_s": 4.16, "Vzz_1e21_V_per_m2": 37.0, "asymmetry": 0.62, "Vzz_axis": "at 87° to its shortest bond (to Ge)"}, "Au5": {"isomer_shift_mm_per_s": null, "quadrupole_splitting_mm_per_s": -1.38, "Vzz_1e21_V_per_m2": -11.5, "asymmetry": 0.9, "Vzz_axis": "at 14° to its shortest bond (to Ge)"}, "Au6": {"isomer_shift_mm_per_s": null, "quadrupole_splitting_mm_per_s": 3.16, "Vzz_1e21_V_per_m2": 29.3, "asymmetry": 0.3, "Vzz_axis": "at 86° to its shortest bond (to Ge)"}}}, "structure": {"cell": {"a": 6.513, "b": 6.4, "c": 6.967, "alpha": 77.09, "beta": 59.1, "gamma": 91.88}, "sites": [["Ba", "1a", 0, 0, 0], ["Au", "1a", 0.0994, 0.6134, 0.5258], ["Au", "1a", 0.14, 0.1262, 0.3851], ["Au", "1a", 0.467, 0.824, 0.0521], ["Au", "1a", 0.4531, 0.9337, 0.5042], ["Au", "1a", 0.3873, 0.5024, 0.7446], ["Au", "1a", 0.8317, 0.4853, 1.0134], ["Ge", "1a", 0.1007, 0.4872, 0.1912], ["Ge", "1a", 0.4683, 0.3483, 0.416], ["Ge", "1a", 0.5543, 0.2567, -0.055], ["Ge", "1a", 0.7494, 0.8423, 0.6333]], "relaxed_in": "r²SCAN", "starting_structure": "a calculated one from the Alexandria database"}, "ground_state": {"method": "r²SCAN", "program": "dft", "energy_above_hull_meV_per_atom": 102, "magnetic_order": "none"}, "notes_on_the_results": {"notes": ["The parameters are for atoms at rest. Velocities are for the γ ray of 77.3 keV. The splitting has the sign of eQVzz, for the ground level's tabulated quadrupole moment Q of +547 mb (Stone, IAEA, INDC(NDS)-0833, 2021). A site's number counts its element's sites in the structure's order.", "At Au1 the isomer shift comes out as +1.62 mm/s.", "At Au2 the isomer shift comes out as +3.78 mm/s.", "At Au3 the isomer shift comes out as +3.78 mm/s.", "At Au4 the isomer shift comes out as +3.91 mm/s.", "At Au5 the isomer shift comes out as +2.99 mm/s.", "At Au6 the isomer shift comes out as +3.63 mm/s.", "By Löwdin's projections in the DFT code, Au2's d orbitals hold 9.59 electrons, and dxy + dx²−y² − (dxz + dyz)/2 − dz² is −0.09, with z along the axis of Vzz; Au4's d orbitals hold 9.67 electrons, and dxy + dx²−y² − (dxz + dyz)/2 − dz² is −0.08, with z along the axis of Vzz; Au6's d orbitals hold 9.59 electrons, and dxy + dx²−y² − (dxz + dyz)/2 − dz² is −0.12, with z along the axis of Vzz. These counts move charge from anions to cations, so they compare only between sites with like neighbours, and to about 0.03 electron. A positive imbalance makes Vzz more positive, but uneven p orbitals, which aren't counted, often outweigh it.", "The isomer shift is against a source in Pt, from the density at the nucleus by a straight line that is fitted to the measured shifts of 12 sites. It misses those by nearly a fifth of their range, so the shift isn't given as a value.", "The remaining notes are on the crystal's structure and ground state.", "The crystal's relaxation moved far from the starting structure."]}, "run_times": {"this_property": ["r²SCAN single point with electric field gradients (11 atoms, 810 k-points): 79 s on 16 vCPUs (Intel Xeon).", "r²SCAN single point with electric field gradients on a coarser k-mesh as a check (11 atoms, 392 k-points): 84 s on 4 vCPUs (Intel Xeon).", "r²SCAN single point (11 atoms, 392 k-points): 45 s on 16 vCPUs (AMD EPYC).", "Together these used 39 vCPU-minutes."]}}